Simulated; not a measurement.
{"formula": "DyNi4Cd", "space_group": "F-43m", "property": "magnetic moments under pressure", "method": {"name": "r²SCAN, from cells of slightly less and more volume with the shape and atoms relaxed, at 0 K", "program": "our DFT code", "known_error": "In our tests of r²SCAN on three strongly magnetic metals, the net moment's fall with pressure was within 12% of the measured one in two of them, but three times too small in YFe₂, and in 29 crystals whose d ln m/d ln V was 1 or more, another meta-GGA found no magnetic order in half, and typically differed by a factor of two in the rest; none of those tests used our PAW files with 4f in the core."}, "notes": ["The remaining notes are on the crystal's structure and ground state.", "Dy is calculated as trivalent, with its 4f electrons held in the core, so their moment and levels are left out. Its PAW file is pslibrary's, regenerated with an added f projector that was set by agreement with VASP."], "caution": "The crystal's structure or ground state is in some doubt; see the notes after the results.", "structure": {"cell": {"a": 6.953}, "sites": [["Dy", "4a", 0, 0, 0], ["Ni", "16e", 0.6239, 0.6239, 0.6239], ["Cd", "4c", 0.25, 0.25, 0.25]], "relaxed_in": "r²SCAN", "starting_structure": "a calculated one from the Materials Project"}, "values": {"log_moment_slope_with_log_volume": 5.44, "hydrostatic_bulk_modulus_GPa": 146}, "ground_state": {"method": "r²SCAN", "program": "our DFT code", "energy_above_hull_meV_per_atom": 0, "magnetic_order_without_4f_moments": "ferromagnetic", "kind_of_order_is_decided_in_this_method": false}, "notes_on_the_results": {"notes": ["With 2% less and more volume (steps of 0.02 in ln V), and the shape and atoms relaxed, in the same magnetic order, the pressure changes by +3.04 and −2.79 GPa, which is a bulk modulus of 146 GPa.", "The integral of the spin density's size, which is 0.18 μB per atom, changes by −13.19% when squeezed and by +8.57% when stretched, so d ln m/d ln V is 5.44. The net moment changes by −0.075 and +0.045 μB per formula unit.", "The remaining notes are on the crystal's structure and ground state.", "The magnetic order is undecided, since the lowest states are too close to rank with confidence. DFT often gives a metal weak moments, outside its 4f shells, that the real one lacks, so this one's may not be real."]}, "run_times": {"this_property": ["Our DFT code, r²SCAN relaxation in a fixed cell, 3 runs (6 atoms, 1,024 k-points, spin-polarised): from 10 s to 13 s (both of those: 3 steps) on 16 vCPUs (AMD EPYC), summing to 34 s."]}}